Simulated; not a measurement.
{"formula": "Bi12GeO20", "space_group": "I23", "property": "the electronic and static permittivities, Born charges and optical vibrations at Γ", "method": {"name": "the dielectric response, starting from the crystal as relaxed in r²SCAN+rVV10", "program": "our DFT code", "run_in": "r²SCAN+rVV10", "as_run": ["Our DFT code calculated the response to a field by perturbation theory in r²SCAN, and the vibrations at Γ from displacements in r²SCAN+rVV10, for the relaxed crystal."], "by_quantity": ["birefringence: r²SCAN, of the electrons alone, at long wavelengths; in size", "electronic permittivity: r²SCAN", "refractive index: r²SCAN, of the electrons alone, at long wavelengths"], "in_general": "Perturbation theory gives the electronic permittivity and, except in most magnets, the Born charges. Where it can't take the ground state's functional, another stands in. Harmonic vibrations give the ions' part. Against measurements, r²SCAN's electronic permittivity was typically 5% off (HSE06's 2%), at worst 31% high or 66% low, and the top frequency 3%. Across 120 crystals, r²SCAN's static permittivity was typically 4% off below 20, and 21% above. Our DFT code gives the electrons' response and force constants. A repeat uses VASP. Our own scripts take slopes where runs give only forces or Berry phases, impose symmetry and sum rules, find the modes, and apply Gonze and Lee's formulas."}, "notes": ["Our DFT code calculated the response to a field by perturbation theory in r²SCAN, and the vibrations at Γ from displacements in r²SCAN+rVV10, for the relaxed crystal."], "values": {"electronic_permittivity": "5.78 (in r²SCAN)", "static_permittivity": 33.4, "refractive_index": "2.405 (in r²SCAN)", "birefringence": "0 (in r²SCAN)", "lowest_optical_vibration_at_Γ_in_cm⁻¹": 48, "highest_vibration_at_Γ_without_the_longitudinal_shift_in_cm⁻¹": 716, "highest_vibration_at_Γ_with_the_longitudinal_shift_in_cm⁻¹": 716}, "structure": {"cell": {"a": 10.113}, "sites": [["Bi", "24f", 0.0155, 0.1752, 0.6806], ["Ge", "2a", 0, 0, 0], ["O", "8c", 0.1009, 0.1009, 0.1009], ["O", "8c", 0.3047, 0.3047, 0.3047], ["O", "24f", 0.0127, 0.3662, 0.2482]], "relaxed_in": "r²SCAN+rVV10", "starting_structure": "a measured one from the Crystallography Open Database"}, "notes_on_the_results": {"notes": ["Electronic permittivity ε∞, with the ions held: 5.78. Well below the gap and above the vibrations, the mean gives a refractive index of 2.405.", "Born charges in e, as means over directions: Bi +4.31 (principal values +3.40, +4.48 and +5.04), Ge +3.30, O1 −2.66, O2 −2.85 (principal values −3.63, −3.63 and −1.28), O3 −2.74 (principal values −3.98, −2.59 and −1.66).", "Static permittivity, with the ions free and the cell held: 33.4. Of the 27.6 that the ions add to the mean, 7.59 comes from the vibration at 107 cm⁻¹ (kinetic energy 66% Bi and 26% O), 5.44 from that at 124 cm⁻¹ (35% O, 34% Bi and 32% Ge) and 3.42 from that at 235 cm⁻¹ (93% O). The lowest vibration that adds 0.1 or more is at 48 cm⁻¹ (96% Bi), and adds 2.54. The polar vibrations' mean frequency, weighted by what each adds and taken over inverse squares, is 96 cm⁻¹.", "Optical vibrations at Γ, without the longitudinal shift, run from 48 to 716 cm⁻¹, and number 96. The lowest one's kinetic energy is 96% Bi, and the highest one's 100% O. With the field that a long polar wave brings, the polar vibrations reach 694 cm⁻¹ at most, so the highest frequency is still the 716 of one that isn't polar."]}, "run_times": {"this_calculation": ["Our DFT code, r²SCAN+rVV10 finite-difference Γ-point phonons with their ground state (33 atoms, 3×3×3 k-mesh): 8.6 min on 16 vCPUs (AMD EPYC).", "Our DFT code, r²SCAN DFPT permittivity and Born charges with their ground state (33 atoms, 3×3×3 k-mesh, 4×4×4 k-mesh for the field's response in a reduced basis): 2.0 min on 16 vCPUs (AMD EPYC).", "Together these used 2.8 vCPU-hours."]}}